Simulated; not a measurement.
{"formula": "Ba2Fe2As2N", "space_group": "C2/m", "property": "relaxed structure and formation energy", "method": {"name": "r²SCAN", "program": "dft", "known_error": "On compounds other than oxides and halides in our tests, it missed measured formation enthalpies by 0.06 eV per atom and volumes by 1.6% on average. Its competing phases and elements may have used any of our builds. Put on one zero, their energies agreed within 0.13 meV per atom in nine of ten, but about one magnetic run in fifty ended in another state."}, "notes": ["A learned potential took the relaxation's first steps, and DFT finished it. No distortion of lower symmetry was looked for, except any that an order of spins or orbitals brings, so the crystal may be unstable against one.", "The hull is built from a list of measured and predicted phases of these elements, in the same method. Most of those were relaxed by a learned potential and then loosely by DFT, which in a few left the potential's cell as it was.", "In our tests the cohesive energies of 22 transition metals missed by 0.4 eV per atom on average, and a compound carries its elements' errors in proportion.", "Our list of phases has no other structure of this formula, so none was compared.", "Its gap is called direct or indirect in the zone of the magnetic cell, which is 4 times as large as the crystal's primitive cell and folds its bands.", "r²SCAN's large moments can open a gap in a chalcogenide or pnictide of Fe, Co or Ni that is really a metal, as FeSe is, though a real gap may also be over twice as wide.", "r²SCAN can choose the wrong magnetic order, or give one to a crystal that really has none."], "caution": "Some of these results are doubtful; see the notes after them.", "values": {"formation_energy_eV_per_atom": -0.874, "energy_above_hull_meV_per_atom": 0, "cohesive_energy_eV_per_atom": 4.29, "band_gap_eV": 0.6, "gap_is_direct": false, "least_direct_gap_eV": 0.63, "density_g_per_cm3": 5.89, "volume_Å3_per_atom": 22.15, "magnetic_order": "antiferromagnetic", "kind_of_order_is_decided_in_this_method": true, "net_moment_μB_per_formula_unit": 0.0, "dimensions_of_bonding": 3, "is_polar": false, "nearest_neighbours_Å": {"Fe–N": 1.84, "Fe–As": 2.48, "Ba–N": 2.9}, "neighbours": {"Ba": "2 N at 2.90 Å (91° apart), 5 As (1 at 3.21, 2 at 3.40 and 2 at 3.57 Å) and 4 Fe (2 at 3.33 and 2 at 3.53 Å) [1 more As at 3.99 Å]", "Fe": "1 N at 1.84 Å and 3 As (2 at 2.48 and 1 at 2.50 Å) [FeNAs₃ tetrahedron, angles 101 to 115°]", "As": "3 Fe (2 at 2.48 and 1 at 2.50 Å) and 5 Ba (1 at 3.21, 2 at 3.40 and 2 at 3.57 Å)", "N": "2 Fe at 1.84 Å (180° apart) and 4 Ba at 2.90 Å"}, "shortest_distances_of_other_pairs_Å": {"Fe–Fe": 3.18, "Ba–Ba": 3.78}, "lowest_mixture_of_other_formulas": [{"formula": "BaAs", "space_group": "P-62m", "share_of_atoms": 0.408, "formation_energy_eV_per_atom": -1.3, "structure_is_by_analogy": true}, {"formula": "BaFe2As2", "space_group": "I4/mmm", "share_of_atoms": 0.204, "formation_energy_eV_per_atom": -0.684, "structure_is_from": "the Materials Project"}, {"formula": "BaFeN3", "space_group": "Cmcm", "share_of_atoms": 0.204, "formation_energy_eV_per_atom": -0.54, "structure_is_from": "Alexandria"}, {"formula": "Fe8N", "space_group": "I4/mmm", "share_of_atoms": 0.184, "formation_energy_eV_per_atom": -0.06, "structure_is_from": "the Materials Project"}], "energy_above_that_mixture_meV_per_atom": -83}, "structure": {"cell": {"a": 11.738, "b": 4.122, "c": 7.592, "beta": 122.42}, "sites": [["Ba", "4i", 0.4497, 0, 0.6986], ["Fe", "4i", 0.1751, 0, 0.0641], ["As", "4i", 0.1973, 0, 0.7549], ["N", "2a", 0, 0, 0]], "relaxed_in": "r²SCAN", "before_relaxation": {"source": "a calculated one from the Alexandria database", "space_group": "C2/m", "cell": {"a": 11.308, "b": 4.058, "c": 7.625, "beta": 123.25}, "sites": [["Ba", "4i", 0.4431, 0, 0.6864], ["Fe", "4i", 0.1727, 0, 0.0554], ["As", "4i", 0.2021, 0, 0.772], ["N", "2a", 0, 0, 0]]}}, "notes_on_the_results": {"notes": ["Through its 5 As and 2 N, Ba shares faces with 3 Ba, edges with 5 Ba and 6 Fe, and corners with 6 Ba and 7 Fe. Through its 3 As and 1 N, Fe shares edges with 6 Ba and 2 Fe, and corners with 7 Ba and 3 Fe (Fe–N/As–Fe 112 to 180°).", "The formation energy is relative to bcc Ba, ferromagnetic bcc Fe, black As (not its usual form) and N₂ molecules.", "The relaxed crystal is itself among the listed phases, one from Alexandria.", "In its magnetic order, a distortion shifts atoms by up to 0.03 Å, which is averaged out in the structure that is given."]}, "run_times": {"relaxation_and_ground_state": ["The learned potential PET-OMat, first guess at the structure, which DFT may not use (7 atoms): 11 s on 4 vCPUs (AMD EPYC).", "r²SCAN single point, 8 runs (7 atoms): from 12 s (200 k-points, light settings) to 34 s (200 k-points, spin-polarised, light settings) on 4 vCPUs (AMD EPYC), summing to 2.9 min.", "r²SCAN single point, 16 runs (spin-polarised): from 9 s (14 atoms, 120 k-points, light settings) to 31 s (28 atoms, 60 k-points, light settings) on 16 vCPUs (AMD EPYC), summing to 4.1 min.", "r²SCAN relaxation, 9 runs: from 10 s (7 atoms, 288 k-points, 3 steps) to 96 s (28 atoms, 150 k-points, spin-polarised, 3 steps) on 16 vCPUs (AMD EPYC), summing to 5.3 min.", "r²SCAN single point with band energies, 2 runs (28 atoms, 72 k-points, spin-polarised): 42 s (bands at 30 k-points) and 77 s (bands at 89 k-points) on 16 vCPUs (AMD EPYC).", "Together these used 3.2 vCPU-hours."]}}